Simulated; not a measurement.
{"molecule": "BH3(NHMe2)", "what": "The cross section and rate for the ionisation of (dimethylamine)trihydridoboron by electrons, with its polarisability, in the gas", "formula": "C2H10BN", "ligands": {"NHMe2": "dimethylamine"}, "about": "Each species is calculated as one molecule in vacuum, in its lowest form found. Molecules are chosen to fill series, and some have never been made.", "series": ["The ions of MH3(NHMe2), in the gas", "The ions of B(NHMe2)X3, in the gas", "The ions of BH3L (L neutral), in the gas"], "method": {"structure": "The lowest form found of the neutral, a singlet, from starts that the learned potential OrbMol-v2 proposed. It was relaxed in ωB97X-D3(BJ), in PySCF.", "cross_section": "The binary-encounter-Bethe (BEB) model of Kim and Rudd (Phys. Rev. A 50, 3954), a formula with no fitted constant, on the binding and kinetic energies of Hartree–Fock orbitals from PySCF 2.15.1. Those are in def2-TZVP. The level with the largest share (100%) of the orbital that ωB97X-D3(BJ)'s ion lacks is moved to ωB97M-V's vertical ionisation energy, as is any that lies above that, and the others keep Hartree–Fock's energies, which are often too deep. The rates depend strongly on those levels, so they're rougher than the peak. It's the total over all the ions that a collision gives, but leaves out excitation followed by autoionisation. Orbitals of like energies are listed together.", "on_G₀W₀'s_levels": "The same sum, on ωB97X-D3(BJ)'s orbitals in that basis, with their binding energies from PySCF's G₀W₀ (density-fitted, by analytic continuation), and with no level moved. Each estimates a band of the photoelectron spectrum, without spin–orbit coupling, though beyond about 20 eV a real band often breaks up into satellites. Levels that DFT puts deeper than 40 eV only keep DFT's energies, and are marked so. A level's make-up is Löwdin's, in the free atoms' orbitals.", "dipole_and_polarisability": "ωB97M-V without its VV10 term, in PySCF, with all electrons in x2c-TZVPPall and diffuse functions. The polarisability is the electronic part alone, from the dipole in small static fields."}, "checks_against_measurements": ["On 13 measured peak cross sections of main-group molecules (etchants, CO2 and halides of Si, Ga, Ge and Sn), BEB on Hartree–Fock's levels is off by a mean of 1.54 Å² (20.6%), and it misses the limits that were set beforehand (20% in values, 50% in their differences, and 85% of those with the right sign). Its mean signed error is -9.8%, and its largest is 3.71 Å². Its differences between related molecules are 38% off, and 10 of the 11 that are clearly not zero have the right sign. On those 13, BEB on G₀W₀'s levels is off by 22.7%, and misses the limits too. On 7 more (alcohols, oxides of nitrogen and C2H2), which are too few to judge, the two are off by 12.5% and 20.6%, or 16.1% and 19.5% with a rough value for SiMe4.", "The rates, and the cross sections away from the peak, aren't checked.", "On 240 measured photoelectron bands up to 20 eV, of 50 small closed-shell molecules with no metal (matched in order), G₀W₀ is off by a mean of 0.24 eV (1.6%) and at most 1.0 eV, which passes the limit of 3% that was set beforehand. On 58 measured first bands of closed shells, many with heavy atoms, G₀W₀ is off by a mean of 0.15 eV (1.3%) and at most 0.5 eV, which passes the limit of 3% that was set beforehand. Radicals' aren't checked.", "On 16 measured polarisabilities (of hydrides, halides, three metallocenes and OsO4), ωB97M-V is off by a mean of 0.31 Å³ (3.6%), which passes the limit of 6% that was set beforehand, as do its trends. It had no case like this one, so this counts as unchecked."], "vertical_ionisation_energy_eV": {"ωB97M-V": 10.38, "PBE0-D3(BJ)": 10.15, "r²SCAN-D4": 10.05, "B2GP-PLYP-D3(BJ)": 10.31, "CCSD(T)": 10.46}, "Hartree–Fock_orbitals_[binding_eV,kinetic_eV,electrons]": [[11.1, 19.8, 4, "moved to the ionisation energy"], [12.9, 36.3, 2], [15.0, 32.6, 4], [15.8, 27.8, 2], [16.2, 25.7, 2], [17.5, 34.7, 2], [19.1, 31.6, 2], [20.3, 29.8, 2], [24.8, 37.6, 2], [26.8, 37.3, 2], [34.7, 47.4, 2], [204.6, 296.6, 2], [306.9, 435.9, 4], [425.4, 601.9, 2]], "BEB_cross_section_Å²": {"12 eV": 0.514, "15 eV": 1.56, "20 eV": 3.91, "30 eV": 7.59, "50 eV": 10.6, "70 eV": 11.2, "100 eV": 10.8, "200 eV": 8.48, "500 eV": 4.93, "1000 eV": 2.98}, "its_peak": {"eV": 72, "Å²": 11.2}, "BEB_rate_coefficient_for_Maxwellian_electrons_m³_per_s": {"kT = 2 eV": {"value": 2.6e-16, "with_the_methods'_highest_and_lowest_ionisation_energies": [2.5e-16, 3.2e-16]}, "kT = 3 eV": {"value": 2.2e-15, "with_the_methods'_highest_and_lowest_ionisation_energies": [2.1e-15, 2.5e-15]}, "kT = 5 eV": {"value": 1.4e-14, "with_the_methods'_highest_and_lowest_ionisation_energies": [1.4e-14, 1.6e-14]}, "kT = 10 eV": {"value": 7.6e-14, "with_the_methods'_highest_and_lowest_ionisation_energies": [7.5e-14, 7.9e-14]}}, "on_G₀W₀'s_levels": {"G₀W₀_levels_[binding_eV,kinetic_eV,electrons,make-up]": [[10.6, 20.1, 4, "50% H 1s, 44% B 2p"], [12.1, 36.7, 2, "37% N 2p, 30% H 1s"], [14.3, 32.9, 4, "48% C 2p, 36% H 1s"], [15.1, 28.3, 2, "60% C 2p, 37% H 1s"], [15.2, 26.8, 2, "45% H 1s, 32% C 2p"], [16.5, 35.9, 2, "44% C 2p, 31% N 2p"], [17.8, 32.1, 2, "32% C 2p, 29% N 2p"], [18.6, 30.5, 2, "42% N 2p, 23% C 2p"], [22.4, 38.5, 2, "35% H 1s, 29% C 2s"], [24.2, 38.5, 2, "47% C 2s, 30% H 1s"], [30.1, 48.3, 2, "48% N 2s"], [184.2, 296.2, 2, "99% B 1s", "DFT's"], [280.9, 435.5, 4, "99% C 1s", "DFT's"], [394.3, 601.4, 2, "100% N 1s", "DFT's"]], "BEB_cross_section_Å²": {"12 eV": 0.405, "15 eV": 1.56, "20 eV": 4.23, "30 eV": 8.19, "50 eV": 11.3, "70 eV": 11.9, "100 eV": 11.5, "200 eV": 8.98, "500 eV": 5.21, "1000 eV": 3.15}, "its_peak": {"eV": 72, "Å²": 11.9}, "BEB_rate_coefficient_for_Maxwellian_electrons_m³_per_s": {"kT = 2 eV": 2.5e-16, "kT = 3 eV": 2.2e-15, "kT = 5 eV": 1.5e-14, "kT = 10 eV": 8.1e-14}, "agreement": "Its first level, at 10.61 eV, is 2% above ωB97M-V's vertical ionisation energy. Its peak is 7% above that on Hartree–Fock's levels, and its rate at kT = 3 eV is 1% above theirs."}, "in_ωB97M-V": {"dipole_moment_D": 5.17, "mean_polarisability_Å³": 8.21}, "atoms_in_ωB97X-D3(BJ)_Å": "B 0.000 0.000 0.000; H 1.163 0.150 0.334; H -0.131 -0.260 -1.183; H -0.615 -0.759 0.727; C -0.678 1.889 1.621; N -0.700 1.467 0.206; C -0.097 2.489 -0.673; H -1.177 2.862 1.753; H 0.371 1.962 1.938; H -1.173 1.121 2.227; H -1.670 1.345 -0.072; H -0.174 2.151 -1.714; H 0.966 2.577 -0.413; H -0.595 3.463 -0.549", "run_times": ["ωB97X-D3(BJ) relaxations of a neutral species, with its vibrations, and its single points in four functionals and with spin–orbit coupling, and its ions at that structure, its Hartree–Fock orbitals and its dipole in small fields, in PySCF (14 atoms): 425 s on 4 vCPUs (Intel Xeon).", "ωB97X-D3(BJ) single points of a neutral and its cation, with the neutral's Hartree–Fock orbitals and G0W0 levels, in PySCF (14 atoms): 35 s on 4 vCPUs (AMD EPYC)."]}